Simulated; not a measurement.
{"formula": "Pt3Sb", "space_group": "I4/mmm", "property": "electric field gradients and quadrupole couplings", "method": {"name": "r²SCAN", "program": "dft", "known_error": "These runs use's own PAW data, which differ from the ground state's."}, "notes": ["The gradients are for atoms at rest. Vzz is the tensor's principal value of largest size. A coupling is the size of eQVzz/h, for the isotope's tabulated quadrupole moment Q (Stone, IAEA, INDC(NDS)-0833, 2021). A site's number counts its element's sites in the structure's order.", "Spin–orbit coupling is left out, which can move the gradients at and beside Pt and Sb. In our tests it moved some heavy elements' by next to nothing, and Bi's in Bi₂Se₃ by over half."], "caution": "Some of these results are doubtful; see the notes after them.", "structure": {"cell": {"a": 3.951, "c": 17.229}, "sites": [["Pt", "4c", 0, 0.5, 0], ["Pt", "4d", 0, 0.5, 0.25], ["Pt", "4e", 0, 0, 0.1135], ["Sb", "4e", 0, 0, 0.3641]], "relaxed_in": "r²SCAN", "starting_structure": "a calculated one from the Materials Project"}, "values": {"sites": {"Pt1": {"Vzz_1e21_V_per_m2": -15.8, "asymmetry": 0.1, "Vzz_axis": "at right angles to c"}, "Pt2": {"Vzz_1e21_V_per_m2": 10.3, "asymmetry": 0.0, "Vzz_axis": "along c"}, "Pt3": {"Vzz_1e21_V_per_m2": -16.7, "asymmetry": 0.0, "Vzz_axis": "along c"}, "Sb": {"Vzz_1e21_V_per_m2": 4.25, "asymmetry": 0.0, "isotope": "121Sb", "quadrupole_coupling_size_MHz": 55.8, "highest_NQR_line_MHz": 16.7}}}, "ground_state": {"method": "r²SCAN", "program": "dft", "energy_above_hull_meV_per_atom": 79, "magnetic_order": "none"}, "notes_on_the_results": {"notes": ["By Löwdin's projections in the DFT code, Pt1's d orbitals hold 9.07 electrons, and dxy + dx²−y² − (dxz + dyz)/2 − dz² is +0.09, with z along the axis of Vzz; Pt2's d orbitals hold 9.10 electrons, and dxy + dx²−y² − (dxz + dyz)/2 − dz² is −0.03, with z along the axis of Vzz; Pt3's d orbitals hold 9.11 electrons, and dxy + dx²−y² − (dxz + dyz)/2 − dz² is −0.05, with z along the axis of Vzz. These counts move charge from anions to cations, so they compare only between sites with like neighbours, and to about 0.03 electron. A positive imbalance makes Vzz more positive, but uneven p orbitals, which aren't counted, often outweigh it.", "The gradient at Pt1, Pt2 and Pt3 is what is left of large parts that cancel.", "At Sb, a coarser mesh of k-points may change the gradient by up to a quarter, or by 0.04 × 10²¹ V/m² where it is small.", "We haven't compared a gradient at Pt1, Pt2 and Pt3 with measurement, so the known error doesn't cover it.", "The remaining notes are on the crystal's structure and ground state.", "Learned potentials relaxed some other structures of this formula and put them higher, and DFT didn't calculate them, so one may still be lower.", "Spin–orbit coupling takes the ground state's density of states at the Fermi level from 0.13 to 0.18 per eV per atom."]}, "run_times": {"this_property": ["r²SCAN single point with electric field gradients (8 atoms, 3,087 k-points): 44 s on 4 vCPUs (Intel Xeon).", "r²SCAN single point with electric field gradients on a coarser k-mesh as a check (8 atoms, 1,600 k-points): 40 s on 4 vCPUs (Intel Xeon).", "r²SCAN single point (8 atoms, 675 k-points): 14 s on 4 vCPUs (AMD EPYC).", "Together these used 6.5 vCPU-minutes."]}}